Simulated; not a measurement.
{"material": "amorphous SiO₂/largely crystalline HfO₂ with an oxide layer of 75% Al and 25% Pb", "family": "dipole layers between amorphous silica and largely crystalline hafnia", "design": {"dopant": "Pb", "codopant": "Al", "share": 75}, "added_cations_1e14_per_cm2": {"Al": 5.44, "Pb": 1.81}, "method": "Learned potentials made this structure. NEP89 quenched the two films, and PET-MAD relaxed them, and then, with every mass set to 25 u, melted the middle of the stack at 5000 K, held it at 3200 K for 4.5 ps, cooled it to 1400 K in 9 ps and then to 100 K, and relaxed it. r²SCAN at 500 eV (PAW, Γ point, dipole correction) then relaxed it for up to 12 steps, towards 0.12 eV/Å. Atoms tagged 0 stayed where the potentials put them, and those tagged 2 moved as one body. The undoped stacks' and crystalline oxides' values were calculated beforehand in the DFT code, with the same PAW files. A threshold shift is the vacuum step of a blank, which is the same stack with a layer of HfO₂, less this stack's.", "check_against_measurements": "This method missed its check: for six elements, differences between mean shifts were 0.32 V off, where 0.25 was allowed and predicting no change gives 0.44. That supports a large change's direction, and not its size. The other quantities are unchecked. Measured with Al alone, in other stacks: +40 mV for each 10¹⁴/cm² (Suarez-Segovia et al., IEEE Electron Device Letters), and +0.12 V for 0.56 nm of its oxide (Zheng et al., IEEE Transactions on Electron Devices, 2022). No measured shift was compared for Pb.", "limits": "There is no silicon channel, gate metal or fixed charge, and the layer was put at the interface by hand. The potentials have no explicit long-range electrostatics. PET-MAD's energies favour large dipoles more than r²SCAN's do, so it probably exaggerates differences between layers. The slab's free faces can set its gap. The melt's height is fixed by an assumed volume for each oxide, which the added thickness mostly repeats.", "note": "This is one small glass. Its step scatters from glass to glass by 0.6 to 1.2 V, depending on the layer, so only the mean of many is a prediction. A state's shares are as the DFT code divides it among the atoms, and another division would give other shares.", "zero_of_the_shifts": "The blank only adds HfO₂ to HfO₂, which should shift nothing, yet its vacuum step lies 0.26 ± 0.05 V from that of the stack with no layer, for an unknown cause. So the zero of these shifts is unsure by about that much, and those from the blank were mostly more negative than the measured ones. This layer's mean shift is negative from the blank and positive from the stack with no layer, so the calculation doesn't show which way it moves a threshold.", "threshold_shift_of_all_cells_V": {"mean": -0.208, "standard_error": 0.081, "cells": 128, "mean_from_the_stack_with_no_layer": 0.057}, "r2SCAN": {"vacuum_step_hafnia_less_silica_eV": -0.425, "slab_gap_eV": 3.752, "highest_filled_state_shares": {"O": 0.92, "Si": 0.0, "Hf": 0.04, "Pb": 0.04, "Al": 0.01}, "lowest_empty_state_shares": {"O": 0.42, "Si": 0.04, "Hf": 0.0, "Pb": 0.54, "Al": 0.01}, "threshold_shift_V": -0.804, "largest_force_left_eV_per_angstrom": 0.375, "dopants": {"Al": {"effective_coordination_number": 3.85, "oxygen_bond_angstrom": 1.759, "share_of_its_oxygens_on_Si": 0.26, "share_of_its_oxygens_on_Hf": 0.63}, "Pb": {"effective_coordination_number": 3.79, "oxygen_bond_angstrom": 2.452, "share_of_its_oxygens_on_Si": 0.44, "share_of_its_oxygens_on_Hf": 0.44}}, "Si_O_Si_bridges": 45, "oxygens_on_one_Si": 6, "O_O_bonds": 0}, "structure_from_the_learned_potentials": {"cell_angstrom": [10.5, 10.5, 29.0], "elements": "O Si O O Si Si O O O O O Si O Si O Si O O Si O O O O Si Si O Si O Si O Si O O O Si Si O O Si O O O Si O Si O Si Si Si O O O Si Si O O O Si O O O O O O O Si O O O O O O O O O Hf Hf O O O O O O O O Hf O O O O O O O Hf O O O O O O Hf Hf O O O O Hf O Hf Hf O O O Hf Hf O O O O Hf O O O Hf O Hf O O O Hf Hf Hf O Hf O Hf O Hf Hf Hf Hf O O Hf O Pb O O Al O O Al O Al O Pb O Al O Al Al O O", "tags": "1000001100100110001011011011110010101011100100010011000011100010000010102122111222221221122212122111122111111221111212211121222222222211112211111111111111111111111", "positions_angstrom": [[8.377, 9.351, 9.759], [5.124, 1.172, 6.318], [5.323, 3.706, 8.656], [8.865, 1.651, 6.021], [7.66, 2.62, 6.54], [10.136, 1.412, 6.991], [7.632, 0.854, 12.343], [3.282, 0.473, 10.747], [8.237, 4.099, 6.288], [4.528, 6.225, 8.662], [9.471, 7.674, 13.988], [8.641, 9.618, 8.148], [7.549, 8.554, 5.297], [3.314, 1.271, 12.181], [3.068, 2.875, 12.021], [0.167, 6.698, 8.682], [8.772, 8.165, 7.446], [3.753, 8.69, 9.123], [2.742, 9.942, 9.554], [9.89, 0.076, 7.87], [9.722, 4.303, 10.107], [4.883, 1.086, 12.645], [0.75, 8.021, 7.886], [8.517, 6.871, 13.015], [0.72, 0.962, 14.087], [2.434, 0.303, 8.182], [7.15, 8.653, 10.661], [7.862, 7.875, 11.888], [2.215, 3.715, 10.952], [3.272, 4.412, 10.005], [5.025, 7.752, 8.707], [9.002, 6.321, 5.478], [6.112, 1.794, 10.386], [10.246, 2.674, 8.02], [8.831, 1.947, 12.114], [6.013, 2.256, 8.853], [10.185, 1.519, 12.916], [3.163, 4.462, 7.259], [10.219, 2.834, 9.647], [1.29, 4.88, 11.61], [6.087, 9.748, 11.169], [3.552, 1.296, 5.938], [1.809, 5.321, 6.957], [0.357, 9.909, 14.188], [9.44, 5.14, 6.506], [1.423, 5.681, 8.51], [2.34, 0.419, 6.572], [10.352, 5.411, 11.094], [8.935, 7.883, 5.838], [7.305, 10.165, 7.424], [1.438, 9.303, 10.201], [8.231, 3.335, 12.557], [4.047, 4.688, 8.651], [1.264, 8.144, 6.337], [5.156, 1.198, 7.956], [0.493, 4.634, 6.236], [6.29, 7.695, 9.721], [6.15, 0.788, 11.664], [9.287, 1.81, 10.521], [9.471, 5.82, 7.984], [0.996, 1.225, 6.166], [10.416, 8.448, 5.433], [9.435, 5.748, 12.325], [2.024, 6.709, 6.09], [6.22, 2.295, 5.828], [6.49, 9.203, 6.375], [7.465, 2.416, 8.144], [5.609, 8.139, 7.231], [10.389, 6.85, 10.265], [2.268, 9.375, 6.05], [1.252, 2.674, 10.159], [5.518, 10.246, 5.641], [4.382, 5.011, 23.653], [2.981, 4.986, 19.671], [6.866, 10.26, 21.886], [8.341, 3.26, 23.273], [6.488, 5.368, 18.346], [10.229, 6.398, 17.817], [5.49, 5.148, 20.076], [1.616, 3.257, 21.887], [4.384, 8.509, 23.65], [6.864, 3.261, 21.89], [9.589, 3.269, 21.685], [4.384, 1.51, 23.65], [1.506, 8.048, 15.953], [5.752, 5.011, 22.18], [4.342, 10.262, 21.693], [0.246, 4.904, 19.975], [5.75, 3.416, 18.118], [1.617, 6.757, 21.889], [1.942, 1.505, 23.7], [9.636, 1.512, 23.639], [2.787, 8.599, 20.049], [0.503, 5.007, 22.172], [2.317, 5.261, 16.251], [7.196, 8.511, 23.701], [1.941, 5.005, 23.702], [0.301, 0.005, 18.004], [10.286, 8.441, 19.736], [3.018, 1.45, 19.499], [1.87, 1.425, 17.835], [0.506, 8.506, 22.17], [4.338, 6.762, 21.695], [0.269, 1.574, 20.02], [8.505, 2.373, 17.572], [8.194, 4.722, 19.372], [9.483, 3.114, 19.465], [0.361, 3.231, 17.762], [4.092, 10.103, 19.612], [0.507, 1.506, 22.169], [7.197, 1.509, 23.7], [7.785, 7.12, 18.656], [2.919, 3.301, 17.845], [9.446, 10.45, 19.548], [4.198, 3.25, 19.506], [1.942, 8.508, 23.701], [5.51, 1.519, 20.058], [6.866, 6.76, 21.891], [1.619, 10.258, 21.884], [0.973, 8.532, 17.906], [2.324, 6.982, 18.192], [2.211, 0.917, 13.333], [9.635, 5.012, 23.646], [1.636, 4.958, 18.105], [9.637, 8.509, 23.641], [8.342, 6.758, 23.274], [4.337, 3.265, 21.695], [9.589, 6.761, 21.685], [7.195, 5.01, 23.703], [3.087, 3.256, 23.279], [8.343, 10.258, 23.271], [5.754, 1.509, 22.179], [9.592, 10.261, 21.685], [3.089, 10.256, 23.277], [5.34, 8.488, 20.047], [3.451, 7.072, 16.272], [4.825, 6.53, 17.849], [3.88, 6.937, 19.68], [3.088, 6.756, 23.279], [5.755, 8.51, 22.178], [6.852, 1.361, 18.457], [0.467, 1.743, 15.486], [8.195, 1.648, 20.002], [9.36, 6.444, 19.663], [7.311, 6.127, 16.431], [10.361, 9.442, 11.594], [9.212, 3.918, 15.195], [6.347, 3.941, 14.886], [3.981, 10.257, 16.625], [2.712, 9.847, 17.879], [9.559, 8.522, 16.59], [8.629, 7.133, 17.073], [7.864, 10.169, 18.467], [6.258, 5.682, 15.073], [7.414, 5.932, 13.729], [3.793, 3.536, 15.525], [4.604, 6.078, 15.018], [0.013, 8.496, 15.115], [4.238, 8.811, 15.772], [7.915, 4.046, 14.104], [9.757, 2.811, 16.352], [5.202, 0.199, 17.836], [3.098, 1.224, 16.238]]}, "structure_after_r2SCAN": {"cell_angstrom": [10.5, 10.5, 29.0], "elements": "O Si O O Si Si O O O O O Si O Si O Si O O Si O O O O Si Si O Si O Si O Si O O O Si Si O O Si O O O Si O Si O Si Si Si O O O Si Si O O O Si O O O O O O O Si O O O O O O O O O Hf Hf O O O O O O O O Hf O O O O O O O Hf O O O O O O Hf Hf O O O O Hf O Hf Hf O O O Hf Hf O O O O Hf O O O Hf O Hf O O O Hf Hf Hf O Hf O Hf O Hf Hf Hf Hf O O Hf O Pb O O Al O O Al O Al O Pb O Al O Al Al O O", "tags": "1000001100100110001011011011110010101011100100010011000011100010000010102122111222221221122212122111122111111221111212211121222222222211112211111111111111111111111", "positions_angstrom": [[8.378, 9.375, 9.743], [5.124, 1.172, 6.318], [5.323, 3.706, 8.656], [8.865, 1.651, 6.021], [7.66, 2.62, 6.54], [10.136, 1.412, 6.991], [7.656, 0.861, 12.338], [3.333, 0.486, 10.702], [8.237, 4.099, 6.288], [4.528, 6.225, 8.662], [9.687, 7.752, 13.768], [8.641, 9.618, 8.148], [7.549, 8.554, 5.297], [3.335, 1.262, 12.14], [3.122, 2.876, 12.002], [0.167, 6.698, 8.682], [8.772, 8.165, 7.446], [3.753, 8.69, 9.123], [2.744, 9.94, 9.555], [9.89, 0.076, 7.87], [9.765, 4.293, 10.088], [4.891, 1.062, 12.638], [0.75, 8.021, 7.886], [8.605, 6.913, 12.957], [0.695, 1.1, 14.008], [2.434, 0.303, 8.182], [7.17, 8.661, 10.634], [7.943, 7.886, 11.811], [2.232, 3.695, 10.945], [3.268, 4.415, 9.996], [5.025, 7.752, 8.707], [9.002, 6.321, 5.478], [6.12, 1.777, 10.379], [10.246, 2.674, 8.02], [8.793, 2.01, 12.048], [6.013, 2.256, 8.853], [10.168, 1.725, 12.874], [3.163, 4.462, 7.259], [10.244, 2.818, 9.642], [1.309, 4.851, 11.621], [6.113, 9.739, 11.177], [3.552, 1.296, 5.938], [1.809, 5.321, 6.957], [0.224, 10.089, 14.167], [9.44, 5.14, 6.506], [1.423, 5.681, 8.51], [2.34, 0.419, 6.572], [10.378, 5.394, 11.091], [8.935, 7.883, 5.838], [7.305, 10.165, 7.424], [1.442, 9.327, 10.223], [8.079, 3.382, 12.354], [4.047, 4.688, 8.651], [1.264, 8.144, 6.337], [5.156, 1.198, 7.956], [0.493, 4.634, 6.236], [6.298, 7.704, 9.705], [6.169, 0.778, 11.666], [9.289, 1.792, 10.475], [9.471, 5.82, 7.984], [0.996, 1.225, 6.166], [10.416, 8.448, 5.433], [9.429, 5.689, 12.305], [2.024, 6.709, 6.09], [6.22, 2.295, 5.828], [6.49, 9.203, 6.375], [7.465, 2.416, 8.144], [5.609, 8.139, 7.231], [10.415, 6.835, 10.268], [2.268, 9.375, 6.05], [1.277, 2.646, 10.151], [5.518, 10.246, 5.641], [4.168, 5.23, 23.47], [2.802, 5.141, 19.446], [6.653, 10.479, 21.702], [8.128, 3.479, 23.089], [6.396, 5.562, 18.234], [10.006, 6.372, 17.588], [5.273, 5.414, 19.891], [1.403, 3.476, 21.703], [4.171, 8.728, 23.466], [6.65, 3.48, 21.706], [9.375, 3.488, 21.502], [4.171, 1.729, 23.467], [1.444, 8.369, 15.995], [5.538, 5.23, 21.996], [4.128, 10.481, 21.509], [0.106, 5.112, 19.801], [5.668, 3.628, 17.988], [1.403, 6.976, 21.705], [1.728, 1.724, 23.517], [9.423, 1.731, 23.455], [2.554, 8.881, 19.655], [0.29, 5.226, 21.988], [2.144, 5.536, 15.983], [6.982, 8.73, 23.518], [1.728, 5.224, 23.518], [0.289, 0.254, 17.862], [10.22, 8.66, 19.586], [2.869, 1.722, 19.215], [1.859, 1.69, 17.437], [0.293, 8.725, 21.986], [4.124, 6.981, 21.511], [0.079, 1.804, 19.88], [8.413, 2.622, 17.405], [8.031, 4.939, 19.318], [9.36, 3.341, 19.315], [0.281, 3.407, 17.576], [4.05, 10.417, 19.374], [0.293, 1.725, 21.985], [6.984, 1.728, 23.516], [7.664, 7.308, 18.48], [2.858, 3.552, 17.504], [9.339, 10.676, 19.351], [4.028, 3.471, 19.279], [1.728, 8.727, 23.517], [5.334, 1.683, 19.859], [6.652, 6.979, 21.707], [1.406, 10.477, 21.7], [1.208, 8.909, 18.042], [2.233, 7.105, 18.014], [2.146, 0.905, 13.196], [9.421, 5.231, 23.462], [1.474, 5.156, 17.846], [9.423, 8.728, 23.458], [8.129, 6.977, 23.09], [4.123, 3.484, 21.512], [9.376, 6.98, 21.501], [6.981, 5.229, 23.52], [2.874, 3.475, 23.096], [8.129, 10.478, 23.087], [5.54, 1.728, 21.995], [9.379, 10.48, 21.501], [2.875, 10.475, 23.093], [5.122, 8.709, 19.844], [3.356, 7.274, 16.111], [4.714, 6.744, 17.675], [3.749, 7.104, 19.475], [2.875, 6.975, 23.096], [5.541, 8.73, 21.995], [6.769, 1.619, 18.273], [0.517, 1.928, 15.406], [8.035, 1.88, 19.83], [9.249, 6.651, 19.462], [7.19, 6.162, 16.309], [10.371, 9.494, 11.663], [9.117, 3.929, 14.934], [6.212, 4.054, 14.622], [4.016, 10.485, 16.343], [2.765, 10.191, 17.627], [9.238, 8.651, 16.351], [8.511, 7.217, 16.888], [7.794, 10.431, 18.24], [6.178, 5.779, 14.926], [7.429, 6.066, 13.666], [3.61, 3.867, 15.116], [4.525, 6.21, 14.872], [-0.064, 8.66, 15.123], [4.19, 8.981, 15.564], [7.8, 4.137, 13.889], [9.682, 2.972, 16.201], [5.17, 0.432, 17.614], [3.142, 1.435, 15.891]]}, "run_times": ["melt and quench of 2 cells with the learned potential PET-MAD, 64 runs (163 atoms): 2,264 to 5,360 s each on 4 vCPUs (AMD EPYC, Intel Xeon).", "r²SCAN relaxation, 128 runs (163 atoms): 98 to 851 s each on 16 vCPUs (AMD EPYC, Intel Xeon).", "HSE06 single point, 4 runs (163 atoms): 408 to 839 s each on 16 vCPUs (AMD EPYC, Intel Xeon)."]}